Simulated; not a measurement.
{"what": "the Si 2p and O 1s XPS lines at a defect", "defect": "a dangling bond on Si, backed by two Si and one Ge", "place": "0.8 Å into the Si₀.₅Ge₀.₅ from interface 2, strained Si₀.₅Ge₀.₅(001) under SiO₂", "stack": "SiO₂ on strained Si₀.₅Ge₀.₅(001)", "series": ["XPS lines: the dangling bond left at site 110 in a stack of SiO₂ on Si(001) (model 3), and in stacks of the same bonding, by the channel's share of Ge", "XPS lines: the dangling bonds of one stack, in a stack of SiO₂ on strained Si₀.₅Ge₀.₅(001)"], "model": "The clean cell has 208 atoms and is 10.9 × 10.9 Å in the plane. It repeats 18 Å of Si₀.₅Ge₀.₅ and 12 Å of amorphous SiO₂, with no vacuum. In the plane the Si₀.₅Ge₀.₅ has r²SCAN's lattice constant of Si (a = 5.444 Å). The alloy is ordered, but its atoms that bond to the film's anions are all Si, and so are those that bear H. Its band edges are those of a 16-atom cell, which in r²SCAN lay within 0.06 eV (about 10% of the gap) of the mean of six random 64-atom ones. The film is one small, fully bonded network of about 2.2 g/cm³, which stands in for the glass. The channel's atoms with one, two and three bonds to O number 2, 5 and 2 at interface 1, and 2, 5 and 0 at interface 2. The cell has the bonds of a model of SiO₂ on Si(001). That is one of 48 networks that were annealed by switching bonds under a model of springs, with six H atoms on chosen sorts of site. The learned potential PET-MAD relaxed the lowest, and r²SCAN chose among eight for a low energy, a clean gap, a small field in the channel and a usual density. The cell was aged until 47 anneals and pushes with PET-MAD proposed nothing that r²SCAN put 0.01 eV lower. r²SCAN then relaxed its atoms and its period. A real interface has many local structures, and this is only one. The disorder of so small a cell leaves a built-in field of about 0.5 V/nm in the film, in HSE06, which shifts its levels with depth.", "method": "XPS binding energies by ΔSCF in VASP 6.6.1, with plane waves to 420 eV and PAW potentials, in the screened hybrid HSE06, the meta-GGA r²SCAN and the GGA PBEsol, each self-consistent. A binding energy is the total energy with one core electron taken from one atom, less the ground state's, with the atoms held. The valence electrons relax about the hole. The hole is spherical and has no spin, and the other core electrons are frozen, so there are no multiplets, spin–orbit splittings, satellites or widths. The structures were relaxed beforehand in our DFT code's HSE06. The runs have the one k-point (¼, ¼, ¼). The electron leaves the cell, and the hole's periodic images are removed by this study's own solution of Komsa and Pasquarello's model, with the layers' calculated optical permittivities. That leaves a lone hole at its nearest interface, with the thick layer on each side going on for ever, and with any layer of under 8.5 Å between them as it is. No layer has free carriers. The defect has the lowest form that a search found near its site, from starts that were built by rule or proposed by learned potentials. It's named as it was built, and its bonds show what it became. Only a few of the added and near atoms have a hole. Most near ones were picked for a bond to an added atom or for the largest change of their potential in our DFT code, so they aren't typical. Each charge has the spin that a search for lower electronic states found in our DFT code, and keeps it with the hole. Of the charges that stayed at the defect, those given are up to three that HSE06 has lowest as the Fermi level crosses the gap of Si₀.₅Ge₀.₅, with the one at its top, and the neutral one of a bare O vacancy. None under −4 was tried, and those over +4 only for some impurities and added protons. The defect's own images are removed by that model too, with static permittivities, and its cell is lined up with the clean stack at the far atoms. The PAW files are Ge_d_GW, H, O and Si_GW. VASP's warning from BRMIX comes once, as a charged cell's run starts from neutral atoms' densities, and is harmless there. Where mixing didn't settle, a run went on by direct minimisation, and any error from FEXCP is that first try's.", "known_errors": "Against measurements, this study's HSE06 values (r²SCAN's at metals) were off on average by 0.32 eV (28.4%) in 55 shifts of atoms at interfaces or defects (with the right sign in 50 of the 51 of 0.3 eV or more), 0.33 eV (12.1%) in 16 shifts between layers (with the right sign in 16 of the 16 of 0.3 eV or more) and 0.42 eV (42% of a typical shift of 1 eV) in 38 lines counted from another element's or from a metal's Fermi level. Our marks are 25% with nine right signs in ten for each of the first two groups, and 0.5 eV for the third. By those, the first misses. Without GeO₂'s values, whose miss led us to change Ge's PAW file, the first group was 0.29 eV (26.6%) off, and the first misses. 49 more measured values have no calculated one. A measured peak's assignment to a bonding is itself often inferred, and some were measured on another shell, as Ga's and Ge's 3d. Of the shifts in the first two groups, Si's 36 were 0.20 eV (10.8%) off; O's 12 were 0.50 eV (32.1%) off. As a test of the frozen core, HSE06's shifts between gas molecules were set against all-electron ΔSCF in PySCF: Si 2p was, on average over 5 shifts, 0.26 eV (12%) too large; O 1s was, on average over 15 shifts, 0.02 eV (1%) off. In r²SCAN, a cell of twice the area moved six shifts in three clean stacks by up to 0.04 eV (4% of a shift of 1 eV), and a 4 × 4 mesh of k-points by up to 0.01. A shift between two layers includes this model's interface dipole. Its error can only be judged from the band offsets, which have the functional's own error too. In our DFT code's HSE06 its barrier for electrons from Si₀.₅Ge₀.₅ into amorphous SiO₂, as a mean over its interfaces, is 0.70 eV (23%) under one laboratory's measurement. Over this study's defects the size checks average 0.02, 0.03 and 0.07 eV at charges 0, ±1 and ±2 (about 9, 3 and 6% of the initial-state changes), though far-reaching forms have none. At ±3 and ±4, where few have one, the correction for the defect's images averages 0.4 eV (25%). No higher charge has one, so those are the least sure. ", "notes": ["An unpaired electron splits the lines of the atoms that it lies on, and the values are of the mean.", "No value is given where it wasn't run, as r²SCAN's hole had drawn electrons into an empty level. That is so in HSE06 for Si7 in charge 0.", "No value is given where the hole pulls an empty level under the filled ones, and draws electrons into it, which sudden photoemission need not do. That is so in r²SCAN and PBEsol for Si7 in charge 0."], "conventions": "A shift is positive where the binding energy is higher, and counts from a layer's mean line in the clean stack: Si 2p from that of the Si₀.₅Ge₀.₅ and O 1s from that of the amorphous SiO₂. A mean line is that of the layer's regular inner atoms, with their mean initial state and the mean screening of up to three of them. A shift's initial-state part is that of the core's Kohn–Sham level in the ground state, and its final-state part is the rest, which comes from how the hole is screened. Each binding energy is calculated as a difference from the same line in a gas, and put on an absolute scale by the measured Si 2p at 107.3 eV in SiH₄ (as given in Ozaki, arXiv:1607.05544, 2016) and O 1s at 539.9 eV in H₂O (as given in Huang, J. Chem. Theory Comput., 20, 7990, 2024). A shift uses no measured value. The valence edge of Si₀.₅Ge₀.₅ is its bulk's, at the layer's middle in the clean stack, in each functional's own bands, and a crystal's includes spin–orbit coupling. Its distance from this cell's last filled level is our DFT code's, with r²SCAN's for PBEsol. A measurement from the Fermi level is higher by that level's height over the edge. An IAO charge is an atom's charge in our DFT code's intrinsic atomic orbitals, in HSE06, without the hole. Atoms keep their numbers in the clean stack. A depth counts from the plane that divides two layers, which an interface's own atoms can lie on either side of. Both interfaces are strained Si₀.₅Ge₀.₅(001) under SiO₂. Added atoms follow the last. A change is an atom's binding energy with the defect, less its own in the clean stack. Places in Å count from the defect's centre, with z across the layers. A size check is what a cell of twice the area, relaxed again, would add to a line's initial-state part, going by the potential at that atom in our DFT code's HSE06. The values don't include it.", "mean_lines_of_the_clean_stack": [{"line": "Si 2p", "layer": "Si₀.₅Ge₀.₅", "inner_atoms": 36, "of_which_a_hole_counts_in_the_mean": 1, "shift_eV": "the zero", "Si 2p binding energy from the valence edge of Si₀.₅Ge₀.₅, eV": {"HSE06": 99.67, "r²SCAN": 99.78, "PBEsol": 100.07}, "standard_deviation_of_their_initial_state_shifts_in_PBEsol_eV": 0.07, "slope_of_the_layer's_initial_state_shifts_along_z_in_PBEsol_eV_per_nm": -0.03, "part of the line that is screening by the other layers, in the continuum model, eV": 0.02}, {"line": "Si 2p", "layer": "amorphous SiO₂", "inner_atoms": 17, "of_which_a_hole_counts_in_the_mean": 3, "shift_eV": {"HSE06": 4.2, "r²SCAN": 4.3, "PBEsol": 3.9}, "Si 2p binding energy from the valence edge of Si₀.₅Ge₀.₅, eV": {"HSE06": 103.86, "r²SCAN": 104.08, "PBEsol": 103.98}, "standard_deviation_of_their_initial_state_shifts_in_PBEsol_eV": 0.23, "slope_of_the_layer's_initial_state_shifts_along_z_in_PBEsol_eV_per_nm": 0.69, "part of the line that is screening by the other layers, in the continuum model, eV": -0.24}, {"line": "O 1s", "layer": "amorphous SiO₂", "inner_atoms": 28, "of_which_a_hole_counts_in_the_mean": 3, "shift_eV": "the zero", "O 1s binding energy from the valence edge of Si₀.₅Ge₀.₅, eV": {"HSE06": 532.85, "r²SCAN": 533.13, "PBEsol": 533.27}, "standard_deviation_of_their_initial_state_shifts_in_PBEsol_eV": 0.15, "slope_of_the_layer's_initial_state_shifts_along_z_in_PBEsol_eV_per_nm": 0.69, "part of the line that is screening by the other layers, in the continuum model, eV": -0.24}], "the_same_atoms_in_the_clean_stack": [{"atom": "Si7", "place": "0.8 Å into the Si₀.₅Ge₀.₅ from interface 2", "bonds_angstrom": {"H110": 1.478, "Si16": 2.368, "Ge15": 2.388, "Si8": 2.401}, "iao_charge": 0.12, "Si 2p shift, eV": {"HSE06": 0.12, "r²SCAN": 0.12, "PBEsol": 0.05}, "parts_of_PBEsol's_shift_eV": {"initial_state": -0.14, "final_state": 0.19}}, {"atom": "O185", "place": "0.8 Å into the amorphous SiO₂ from interface 2", "bonds_angstrom": {"Si129": 1.625, "Si8": 1.663}, "bond_angles_degrees": [130], "iao_charge": -0.89, "O 1s shift, eV": {"HSE06": -1.13, "r²SCAN": -1.14, "PBEsol": -1.12}, "parts_of_PBEsol's_shift_eV": {"initial_state": -0.06, "final_state": -1.06}}], "with_the_defect": [{"charge": "0", "net_spin_moment_mu_B": 1, "hirshfeld_spins_in_dft's_HSE06": {"Si7": 0.57}, "Fermi levels at which our DFT code's HSE06 has it lowest of the charges that stayed at the defect, in eV over the valence edge of Si₀.₅Ge₀.₅ where that layer comes nearest, in a gap of 0.74 eV": [0.0, 0.41], "place": "0.8 Å into the Si₀.₅Ge₀.₅ from interface 2", "atoms_with_a_hole": [{"atom": "Si7", "which": "0.0 Å from the defect's centre", "place": "0.8 Å into the Si₀.₅Ge₀.₅ from interface 2", "bonds_angstrom": {"Si16": 2.35, "Ge15": 2.381, "Si8": 2.4}, "bond_angles_degrees": [106, 108, 112], "iao_charge": 0.01, "size_check_eV": -0.01}, {"atom": "O185", "which": "3.4 Å from the defect's centre", "place": "0.8 Å into the amorphous SiO₂ from interface 2", "bonds_angstrom": {"Si129": 1.626, "Si8": 1.662}, "bond_angles_degrees": [130], "iao_charge": -0.89, "O 1s shift, eV": {"HSE06": -1.14, "r²SCAN": -1.16, "PBEsol": -1.19}, "parts_of_PBEsol's_shift_eV": {"initial_state": -0.07, "final_state": -1.12}, "change_eV": {"HSE06": -0.01, "r²SCAN": -0.02, "PBEsol": -0.07}, "parts_of_PBEsol's_change_eV": {"initial_state": -0.01, "final_state": -0.06}, "size_check_eV": 0.0}], "near_atoms_angstrom": {"Si7": [0.0, 0.0, 0.0], "Si16": [0.79, -1.85, 1.22], "Ge15": [-1.9, 0.89, 1.13], "Si8": [1.62, 1.77, -0.08], "O175": [-2.31, -2.05, -1.12], "O185": [1.84, 2.27, -1.65], "Ge24": [2.19, -0.53, 2.62], "Si23": [-0.64, 2.22, 2.66], "O186": [-0.42, -2.03, -2.94], "Si14": [0.76, 3.49, 1.29], "Ge11": [3.5, 0.91, 1.15], "Si128": [-2.01, -1.98, -2.71], "Si6": [1.92, -3.54, 0.04], "O146": [2.16, -1.42, -3.15], "Si4": [-3.58, 2.0, -0.18], "Si32": [0.78, 0.87, 3.98], "Si21": [-0.51, -3.18, 2.68]}, "PBEsol's initial-state changes of the near atoms' lines, with no hole, eV": {"Si7 2p": 0.19, "Si16 2p": -0.01, "Ge15 2p": 0.02, "Si8 2p": 0.05, "O175 1s": 0.0, "O185 1s": -0.01, "Ge24 2p": 0.01, "Si23 2p": 0.02, "O186 1s": 0.01, "Si14 2p": 0.01, "Ge11 2p": -0.01, "Si128 2p": -0.01, "Si6 2p": -0.02, "O146 1s": -0.03, "Si4 2p": -0.01, "Si32 2p": -0.01, "Si21 2p": -0.02}}, {"charge": "−1", "net_spin_moment_mu_B": 0, "Fermi levels at which our DFT code's HSE06 has it lowest of the charges that stayed at the defect, in eV over the valence edge of Si₀.₅Ge₀.₅ where that layer comes nearest, in a gap of 0.74 eV": [0.42, 0.74], "place": "0.5 Å into the Si₀.₅Ge₀.₅ from interface 2", "atoms_with_a_hole": [{"atom": "Si7", "which": "0.0 Å from the defect's centre", "place": "0.5 Å into the Si₀.₅Ge₀.₅ from interface 2", "bonds_angstrom": {"Si16": 2.399, "Si8": 2.407, "Ge15": 2.424}, "bond_angles_degrees": [98, 98, 103], "iao_charge": -0.25, "Si 2p shift, eV": {"HSE06": -1.35, "r²SCAN": -1.33, "PBEsol": -1.14}, "parts_of_PBEsol's_shift_eV": {"initial_state": -1.12, "final_state": -0.02}, "change_eV": {"HSE06": -1.47, "r²SCAN": -1.45, "PBEsol": -1.19}, "parts_of_PBEsol's_change_eV": {"initial_state": -0.98, "final_state": -0.21}, "size_check_eV": 0.01}, {"atom": "O185", "which": "3.3 Å from the defect's centre", "place": "0.8 Å into the amorphous SiO₂ from interface 2", "bonds_angstrom": {"Si129": 1.612, "Si8": 1.677}, "bond_angles_degrees": [134], "iao_charge": -0.9, "O 1s shift, eV": {"HSE06": -1.69, "r²SCAN": -1.68, "PBEsol": -1.58}, "parts_of_PBEsol's_shift_eV": {"initial_state": -0.52, "final_state": -1.06}, "change_eV": {"HSE06": -0.56, "r²SCAN": -0.53, "PBEsol": -0.45}, "parts_of_PBEsol's_change_eV": {"initial_state": -0.46, "final_state": 0.01}, "size_check_eV": 0.0}], "near_atoms_angstrom": {"Si7": [0.0, 0.0, 0.0], "Si16": [0.81, -1.69, 1.5], "Si8": [1.61, 1.77, 0.27], "Ge15": [-1.74, 0.91, 1.42], "O175": [-2.26, -2.03, -0.77], "O185": [1.92, 2.35, -1.27], "O186": [-0.38, -2.06, -2.65], "Si128": [-1.95, -1.95, -2.36], "Ge24": [2.26, -0.48, 2.95], "Si23": [-0.58, 2.27, 3.0], "O146": [2.23, -1.38, -2.8], "O167": [-2.58, -0.57, -2.95], "Ge11": [3.55, 0.98, 1.49], "Si6": [1.96, -3.44, 0.42], "Si14": [0.83, 3.53, 1.64], "Si4": [-3.48, 2.04, 0.2], "O156": [2.88, -2.92, -0.83]}, "PBEsol's initial-state changes of the near atoms' lines, with no hole, eV": {"Si7 2p": -0.98, "Si16 2p": -0.46, "Si8 2p": -0.53, "Ge15 2p": -0.47, "O175 1s": -0.28, "O185 1s": -0.46, "O186 1s": -0.3, "Si128 2p": -0.25, "Ge24 2p": -0.37, "Si23 2p": -0.36, "O146 1s": -0.29, "O167 1s": -0.26, "Ge11 2p": -0.35, "Si6 2p": -0.34, "Si14 2p": -0.35, "Si4 2p": -0.35, "O156 1s": -0.29}}], "agreement_of_the_functionals_on_the_changes": {"margin": 0.1, "all methods": {"on_each_atom's_sign": {"agree": 2, "disagree": 0, "too_close_to_tell": 1}, "on_each_pair's_order": {"agree": 3, "disagree": 0}}, "r²SCAN against HSE06": {"on_each_atom's_sign": {"agree": 2, "disagree": 0, "too_close_to_tell": 1}, "on_each_pair's_order": {"agree": 3, "disagree": 0}, "mean_difference": 0.0133, "mean_absolute_difference_as_percent_of_the_mean_size": 2.9, "mean_absolute_difference_in_changes_between_atoms_as_percent_of_their_mean_size": 2.7}, "PBEsol against HSE06": {"on_each_atom's_sign": {"agree": 2, "disagree": 0, "too_close_to_tell": 1}, "on_each_pair's_order": {"agree": 3, "disagree": 0}, "mean_difference": 0.11, "mean_absolute_difference_as_percent_of_the_mean_size": 22.1, "mean_absolute_difference_in_changes_between_atoms_as_percent_of_their_mean_size": 23.3}}, "median minutes for one hole on 32 CPUs, with each functional starting from the last one's orbitals": {"PBEsol": 3.9, "r²SCAN": 4.1, "HSE06": 24.3}, "run_times": ["single points of the ground state in VASP, in PBEsol, then r²SCAN, then HSE06, 3 runs (207 to 208 atoms): 1,834 to 3,846 s each on 32 vCPUs (AMD EPYC, Intel Xeon).", "single points with a core hole in VASP, in PBEsol, then r²SCAN, then HSE06, 12 runs (207 to 208 atoms): 1,587 to 4,209 s each on 32 vCPUs (AMD EPYC, Intel Xeon).", "single points with a core hole in VASP, in PBEsol, then r²SCAN (207 atoms): 1,109 s on 32 vCPUs (AMD EPYC)."]}